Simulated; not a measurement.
{"formula": "CsNb4Br11", "space_group": "Pmma", "property": "point defect", "of": {"defect": "interstitial H"}, "method": {"name": "HSE06 supercell at one k-point, with the atoms held where r²SCAN+rVV10 left them after a search in PBEsol, and corrected for its size", "program": "VASP 6.6.1, with our DFT code for the band gap and the permittivities, and pydefect 0.10.1 for the correction"}, "notes": ["Only its likeliest places were calculated, so a lower one may have been missed. Only the nearest neighbours are listed, so longer bonds may be left out."], "caution": "Some of these results are doubtful; see the notes after them.", "values": {"host_band_gap_eV": 1.09, "stable_charges": null, "transition_levels": [{"charges": "+1/0", "above_valence_band_eV": null, "below_conduction_band_eV": null}]}, "structure": {"cell": {"a": 16.961, "b": 7.289, "c": 7.014}, "sites": [["Cs", "2e", 0.25, 0, 0.4954], ["Nb", "4g", 0, 0.2934, 0], ["Nb", "4j", 0.1388, 0.5, 0.8787], ["Br", "2f", 0.25, 0.5, 0.584], ["Br", "4i", 0.0849, 0, 0.1379], ["Br", "4j", 0.0873, 0.5, 0.2224], ["Br", "4k", 0.25, 0.2623, 0.0137], ["Br", "8l", 0.0778, 0.245, 0.6777]], "relaxed_in": "r²SCAN+rVV10", "starting_structure": "a measured one from the Crystallography Open Database"}, "ground_state": {"method": "r²SCAN+rVV10", "program": "our DFT code", "energy_above_hull_meV_per_atom": 0, "magnetic_order": "none"}, "notes_on_the_results": {"notes": ["Charges from +1 to −1 were calculated, in a supercell of 64 atoms whose images lie 10.1 Å apart. There, at one mean-value k-point, away from Γ, VASP relaxed 13 defect structures with PBEsol, and then, with r²SCAN+rVV10, the best at each charge that the defect held. A relaxation stops, often at its first step in the second functional, once it is predicted to gain under 4 meV more in the first or 8 meV in the second, and that gain is counted. One that runs out of steps may have up to 50 meV left. The size correction (after Kumagai and Oba) uses a static permittivity of 6.5 to 9.9 by axis, from our DFT code's perturbation theory with r²SCAN. That functional gives this crystal a direct gap of only 0.51 eV, so the permittivity is a rough one, from a coarse k-mesh that avoids the points of high symmetry.", "VASP then ran HSE06 on three of the defect's structures and on the perfect cell, with the atoms held. Those are the states that were stable in r²SCAN or might become so, and the hybrid hasn't tested any other charge. The valence-band top is the perfect cell's highest level, moved by r²SCAN's step from its k-point to the true top, and the gap of 1.1 eV is HSE06's by our DFT code.", "In a hybrid, at least one of this crystal's defects came out stable throughout the gap with its spin spread over many atoms. So the host's own atoms probably take moments in any cell that has spin, which then lies far too low beside those that were run without it. No charge or level here is settled.", "As the Fermi level rises through the gap, the defect's charge seems to go from +1 to 0. (+1/0) isn't settled, and came out 0.10 eV above the valence-band top and 1.00 eV below the conduction-band bottom. No negative state was found to be stable in the gap (though the crossing (0/−1) lies only 0.40 eV inside the conduction band).", "Counting from the valence-band top, the study from r²SCAN+rVV10's energies, in the same gap, has (+1/0) at 0.18 eV.", "At a charge of +1, it has 2 Nb at 1.77 to 1.82 Å. At a charge of 0, with one unpaired electron and 88% of the atoms' spin on three Nb, it has 2 Nb at 1.78 to 1.86 Å.", "The remaining notes are on the crystal's structure and ground state.", "In r²SCAN+rVV10, a gap as narrow as this crystal's is often half the real one, or less."], "on_the_method": {"known_error": "This sort of defect wasn't checked systematically, but donors' levels deeper than 0.1 eV were 0.3 eV from measured ones on average, and anion vacancies' 0.5 eV."}}, "run_times": {"this_property": ["Our DFT code, r²SCAN single point (32 atoms, 12 k-points): 16 s on 4 vCPUs (AMD EPYC).", "Our DFT code, r²SCAN single point (32 atoms, 60 k-points): 17 s on 16 vCPUs (AMD EPYC).", "Our DFT code, r²SCAN single point with band energies, 3 runs (32 atoms): from 9 s (24 k-points, bands at 4 k-points) to 27 s (36 k-points, bands at 39 k-points) on 16 vCPUs (AMD EPYC), summing to 58 s.", "Our DFT code, HSE06 single point with band energies (32 atoms, 12 k-points, bands at 2 k-points): 3.6 min on 32 vCPUs (AMD EPYC).", "Our DFT code, r²SCAN DFPT permittivity and Born charges with their ground state (32 atoms, 12 k-points): 12 min on 16 vCPUs (Intel Xeon).", "Our DFT code, r²SCAN DFPT Γ-point phonons with their ground state (32 atoms, 12 k-points): 86 min on 16 vCPUs (AMD EPYC).", "pydefect, finite-size charge corrections, 15 runs: 2 to 4 s each on 4 vCPUs, summing to 35 s.", "Its runs, timed or not, include those on the perfect crystal, and the semilocal search for the defect's structures."]}}